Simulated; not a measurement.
{"formula": "Pt9CuIn2", "space_group": "P4/mmm", "property": "plasma frequency and Fermi velocity", "method": {"name": "r²SCAN", "program": "The DFT code and BoltzTraP2 26.3.1", "known_error": "In our tests on 28 metals, its plasma frequencies missed the measured ones by 13% in the median and were mostly too high, most of all in the magnets Fe and FeSn, at 1.7 and 2.6 times the measured."}, "notes": ["BoltzTraP2 interpolated the bands from 4800 irreducible k-points. The sums over the Fermi surface are at 300 K, without spin–orbit coupling. The plasma frequency is Drude's, unscreened. All electrons are taken to have one mean free path λ, which isn't calculated. Correlations that make electrons heavier are left out."], "structure": {"cell": {"a": 3.971, "c": 11.874}, "sites": [["Pt", "1a", 0, 0, 0], ["Pt", "2e", 0, 0.5, 0.5], ["Pt", "2g", 0, 0, 0.329], ["Pt", "4i", 0, 0.5, 0.157], ["Cu", "1c", 0.5, 0.5, 0], ["In", "2h", 0.5, 0.5, 0.3278]], "relaxed_in": "r²SCAN", "starting_structure": "a calculated one from the Alexandria database"}, "values": {"plasma_frequency_eV": 4.76, "rms_fermi_velocity_1e5_m_per_s": 3.76, "resistivity_times_mean_free_path_1e-16_ohm_m2": 9.11, "lowest_plasma_frequency_eV": 4.14, "highest_plasma_frequency_eV": 5.05, "resistivity_times_mean_free_path_along_best_axis_1e-16_ohm_m2": 8.08, "resistivity_times_mean_free_path_along_worst_axis_1e-16_ohm_m2": 12.3}, "ground_state": {"method": "r²SCAN", "program": "dft", "energy_above_hull_meV_per_atom": 23, "magnetic_order": "none"}, "notes_on_the_results": {"notes": ["The plasma frequency is 5.05 eV in the ab plane and 4.14 along c, with a root mean square of 4.76. On their own k-mesh, these sums have 0.96 states per eV and atom at the Fermi level.", "The resistivity times λ is 8.08 × 10⁻¹⁶ Ω m² in the ab plane and 12.3 along c, with a harmonic mean of 9.11."]}, "run_times": {"this_property": ["r²SCAN single point with band energies (12 atoms, 256 k-points, bands at 56 k-points): 14 s on 4 vCPUs (AMD EPYC).", "r²SCAN single point with band energies, 17 runs (12 atoms, 256 k-points): from 13 s (bands at 126 k-points) to 30 s (bands at 800 k-points) on 16 vCPUs (AMD EPYC), summing to 7.1 min.", "BoltzTraP2, band interpolation and Boltzmann transport, 5 runs (12 atoms): from 5 s (10 bands, 56 irreducible k-points) to 24 s (11 bands, 1,800 irreducible k-points) on 4 vCPUs (AMD EPYC), summing to 49 s.", "BoltzTraP2, band interpolation and Boltzmann transport (12 atoms, 11 bands, 4,800 irreducible k-points): 2.0 min on 32 vCPUs (AMD EPYC).", "Together these used 3.0 vCPU-hours."]}}